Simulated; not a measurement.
{"formula": "HfCo6Al5", "space_group": "Cmmm", "property": "electric field gradients and quadrupole couplings", "method": {"name": "r²SCAN", "program": "dft", "known_error": "In our tests on 74 crystals, none a known magnet or with a U, 83 quadrupole couplings lay typically 10% from the measured ones, but small ones can be far off, and in four salts with nearly degenerate d orbitals Fe's Mössbauer splittings were mostly 1.6 to 3 times too large."}, "notes": ["The gradients are for atoms at rest. Vzz is the tensor's principal value of largest size. A coupling is the size of eQVzz/h, for the isotope's tabulated quadrupole moment Q (Stone, IAEA, INDC(NDS)-0833, 2021). A site's number counts its element's sites in the structure's order.", "Spin–orbit coupling is left out, which can move the gradients at and beside Hf. In our tests it moved some heavy elements' by next to nothing, and Bi's in Bi₂Se₃ by over half.", "The gradients are those of the magnetic state, whose order, uneven filling of the orbitals or slight distortion can give a site a gradient or an asymmetry that the structure's symmetry forbids. Where it makes a site's atoms differ, the largest is given. An NQR line leaves out the hyperfine field of that order, which would split it.", "The remaining notes are on the crystal's structure and ground state.", "r²SCAN puts the magnetic metals Cr, Fe and Co too low in energy beside many of their compounds, so one that has been made can seem unstable, most of all where that element is among its competing phases.", "r²SCAN can give a metal moments that are too large, or that the real one lacks, and can choose the wrong order."], "caution": "Some of these results are doubtful; see the notes after them.", "structure": {"cell": {"a": 4.129, "b": 12.391, "c": 5.717}, "sites": [["Hf", "2a", 0, 0, 0], ["Co", "4l", 0, 0.5, 0.261], ["Co", "8n", 0, 0.1695, 0.2569], ["Al", "2d", 0, 0, 0.5], ["Al", "4i", 0, 0.3303, 0], ["Al", "4j", 0, 0.3343, 0.5]], "relaxed_in": "r²SCAN", "starting_structure": "a calculated one from the Alexandria database"}, "values": {"sites": {"Hf": {"Vzz_1e21_V_per_m2": -0.57, "asymmetry": 0.11, "isotope": "177Hf", "quadrupole_coupling_size_MHz": 46.6, "highest_NQR_line_MHz": 9.97}, "Co1": {"Vzz_1e21_V_per_m2": 1.76, "asymmetry": 0.52, "isotope": "59Co", "quadrupole_coupling_size_MHz": 17.9, "highest_NQR_line_MHz": 3.73}, "Co2": {"Vzz_1e21_V_per_m2": 1.32, "asymmetry": 0.27, "isotope": "59Co", "quadrupole_coupling_size_MHz": 13.4, "highest_NQR_line_MHz": 2.85}, "Al1": {"Vzz_1e21_V_per_m2": -1.26, "asymmetry": 0.37, "Vzz_axis": "along c", "isotope": "27Al", "quadrupole_coupling_size_MHz": 4.46, "highest_NQR_line_MHz": 1.3}, "Al2": {"Vzz_1e21_V_per_m2": 0.69, "asymmetry": 0.02, "Vzz_axis": "along c", "isotope": "27Al", "quadrupole_coupling_size_MHz": 2.46, "highest_NQR_line_MHz": 0.738}, "Al3": {"Vzz_1e21_V_per_m2": 0.29, "asymmetry": 0.97, "isotope": "27Al", "quadrupole_coupling_size_MHz": 1.04, "highest_NQR_line_MHz": 0.278}}}, "ground_state": {"method": "r²SCAN", "program": "dft", "energy_above_hull_meV_per_atom": 42, "magnetic_order": "antiferromagnetic"}, "notes_on_the_results": {"notes": ["By Löwdin's projections, Al1's p orbital along the axis of Vzz holds 0.91 electrons, and the two across it 0.80 each on average; Al2's p orbital along the axis of Vzz holds 0.78 electrons, and the two across it 0.85 each on average; Al3's p orbital along the axis of Vzz holds 0.79 electrons, and the two across it 0.82 each on average. These counts move charge from anions to cations, so they compare only between sites with like neighbours, and to about 0.03 electron. In our tests an imbalance of under 0.2 electron followed the gradient poorly.", "At Hf, Co1 and Co2, a coarser mesh of k-points may change the gradient by up to a quarter, or by 0.04 × 10²¹ V/m² where it is small.", "Where the asymmetry is near 1, Vzz's sign and axis say little."]}, "run_times": {"this_property": ["r²SCAN single point with electric field gradients, 2 runs (12 atoms, spin-polarised): 81 s (576 k-points) and 2.2 min (1,344 k-points) on 16 vCPUs (AMD EPYC).", "r²SCAN single point (12 atoms, 576 k-points, spin-polarised): 2.0 min on 16 vCPUs (Intel Xeon).", "Together these used 89 vCPU-minutes."]}}